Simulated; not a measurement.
{"reaction": "Zr(MeCp)Br3 → Zr(MeCp)Br2 + Br", "what": "Loss of Br from tribromo(methylcyclopentadienyl)zirconium as a radical, in the gas", "ligands": {"MeCp": "methylcyclopentadienyl"}, "about": "Each species is calculated as one uncharged molecule in vacuum, in its lowest form found, whatever its form in a real solid, liquid or vapour. Molecules are chosen to fill series, and some have never been made.", "series": ["Loss of Br from M(MeCp)Br3 as a radical, in the gas", "Loss of X from Zr(MeCp)X3 as a radical, in the gas", "Loss of Br from ZrBr3Z as a radical, in the gas"], "method": {"program": "The DFT code, in Gaussian basis sets, with all electrons and scalar relativity (X2C).", "structures": "Shapes, conformers and spins were searched with the learned potential OrbMol-v2. The lowest few of each spin were then relaxed in PBE0-D3(BJ), which also gave the harmonic vibrations. That used x2c-TZVPPall on C and H, and the energies' basis on other atoms.", "energies": "Single points on those structures, each with a search for lower electronic states, in x2c-TZVPPall (quadruple zeta from K on) with added diffuse functions, and with no counterpoise correction. Open shells are unrestricted, and so is a singlet where that lowers it. Each species has the spin that is lowest in ωB97M-V, which is the main method. ωB97M(2) is a double hybrid. Its second-order term can fail badly for a partly filled d shell, above all in the first row.", "CCSD(T)": "On restricted Hartree–Fock orbitals, in x2c-TZVPPall, plus MP2's change on going to x2c-QZVPPall with added diffuse functions. Hf to Hg instead have cc-pwCVTZ-PP and cc-pwCVQZ-PP, with core potentials. The valence is correlated, with any shells just under it, and the rest is frozen. It isn't extrapolated to a complete basis.", "thermal_terms": "An ideal gas at 1 bar, of rigid rotors with PBE0-D3(BJ)'s unscaled harmonic vibrations. The entropy of modes under about 100 cm⁻¹ is damped by Grimme's formula. Only one conformer counts, so entropies and free energies of floppy molecules are rough. All the methods share these terms, and the spin–orbit shift.", "charges_and_bond_orders": "Intrinsic charges and spin populations come from the DFT code's own form of intrinsic atomic orbitals, and bond orders are Wiberg–Mayer indices in similar orbitals.", "spin_orbit_coupling": "Its shift is that of self-consistent two-component PBE0, in a triple-zeta basis with spin–orbit core potentials on heavy atoms. A light degenerate radical has its first-order lowering instead, and a free F, Cl or Br atom has its hydride's shift plus that lowering (an atom's from the DFT code's built-in PBE atom)."}, "check_against_measurements": "This reaction counts as unchecked, as the check had too few cases like it. On 30 measured transition metals' bond enthalpies (nearly all to F, Cl or methyl, and none of them to Zr or Hf), ωB97M-V is off by a mean of 18 kJ/mol (4.8%), and passes the marks that were set beforehand.", "check_of_the_search": "Of 139 random reactions that were searched again, with 2.5 times the effort and other random starts, 0 of 263 species and 2 of 32 saddles came out over 4 kJ/mol lower. The largest fall in a barrier was 41 kJ/mol (13%). The reaction enthalpies moved by a mean of 0.1 kJ/mol (0.04%). That leaves out 1 whose repeat hadn't ended.", "products_less_reactants": {"enthalpy_at_298_K_kJ_per_mol": {"ωB97M-V": 379.7, "PBE0-D3(BJ)": 389.7, "r²SCAN-D4": 394.8, "ωB97M(2)": 394.8, "CCSD(T)": 393.8}, "agreement": "The 5 values agree on its sign. They span 15 kJ/mol, or 4% of ωB97M-V's.", "its_parts_kJ_per_mol": {"ωB97M-V electronic energy": 398.2, "spin–orbit shift": -15.5, "PBE0-D3(BJ) zero-point energy": -4.3, "heating to 298 K": 1.3}, "PBE0-D3(BJ)_entropy_at_298_K_J_per_mol_K": 147, "ωB97M-V_Gibbs_energy_at_1_bar_kJ_per_mol": {"298 K": 336, "500 K": 305, "700 K": 275}, "D3(BJ)_dispersion's_part_of_PBE0's_value_kJ_per_mol": 15.0}, "the_broken_bond_in_PBE0-D3(BJ)": {"ligand": "Br", "distances_Å": {"Zr–Br": 2.511}, "bond_order": 1.0, "relaxed_force_constant_N_per_m": 178, "ligand's_intrinsic_charge_e": -0.34, "ligand's_Bader_charge_e": -0.6, "electronic_energy_to_part_the_unrelaxed_fragments_kJ_per_mol": 439, "their_relaxation_afterwards_kJ_per_mol": {"the rest": -31, "the ligand": 0}}, "ceilings_on_the_rate": {"method": "A rough ceiling, as no path was searched: the equilibrium constant, times the rate at which the two products would rejoin if every collision of hard spheres 5 Å across did so, and at most kT/h. A barrier to rejoining, a change of spin or the need to line up makes the real rate lower, perhaps by powers of ten. It's the forward rate alone, in the high-pressure limit, so a small molecule at a reactor's pressure can be far slower, and a surface far faster. The rates aren't checked against measurements, and an error of 10 kJ/mol changes one 8-fold at 300 °C. The methods share their entropies, whose error can be tenfold too, and isn't in the spread.", "200 °C": {"log10_of_the_rate_per_s": {"ωB97M-V": -24.5, "PBE0-D3(BJ)": -25.6, "r²SCAN-D4": -26.2, "ωB97M(2)": -26.2, "CCSD(T)": -26.0}, "spread_across_methods_in_powers_of_ten": 1.7, "in_ωB97M-V": {"set_by": "the products' parting", "ΔH_kJ_per_mol": 379, "log10_of_the_prefactor_of_exp(−ΔH/RT)_per_s": 17.4}}, "300 °C": {"log10_of_the_rate_per_s": {"ωB97M-V": -17.2, "PBE0-D3(BJ)": -18.1, "r²SCAN-D4": -18.6, "ωB97M(2)": -18.6, "CCSD(T)": -18.5}, "spread_across_methods_in_powers_of_ten": 1.4, "in_ωB97M-V": {"set_by": "the products' parting", "ΔH_kJ_per_mol": 379, "log10_of_the_prefactor_of_exp(−ΔH/RT)_per_s": 17.4}}, "400 °C": {"log10_of_the_rate_per_s": {"ωB97M-V": -12.1, "PBE0-D3(BJ)": -12.8, "r²SCAN-D4": -13.2, "ωB97M(2)": -13.2, "CCSD(T)": -13.2}, "spread_across_methods_in_powers_of_ten": 1.2, "in_ωB97M-V": {"set_by": "the products' parting", "ΔH_kJ_per_mol": 379, "log10_of_the_prefactor_of_exp(−ΔH/RT)_per_s": 17.3}}}, "species": [{"species": "Zr(MeCp)Br3", "name": "tribromo(methylcyclopentadienyl)zirconium", "formula": "C6H7Br3Zr", "spin": "singlet", "starts_relaxed": {"by the learned potential": 24, "by DFT, until clearly higher": 3}, "in_PBE0-D3(BJ)": {"bonds_to_the_centre": [{"ligand": "MeCp", "count": 1, "binds": "by 5 of its 5 possible donor atoms", "distances_Å": {"Zr–C": [2.473, 2.474, 2.482, 2.482, 2.494]}, "sum_of_those_bonds'_orders": 1.35, "ligand's_intrinsic_charge_e": -0.14}, {"ligand": "Br", "count": 3, "distances_Å": {"Zr–Br": 2.511}, "bond_order": 1.0, "relaxed_force_constant_N_per_m": 178, "ligand's_intrinsic_charge_e": -0.34}], "angles_degrees": {"Br–Zr–Br": [105, 106], "Br–Zr–MeCp": [113]}, "centre's_charge_e": {"intrinsic": 1.14, "Bader": 2.16}, "dipole_moment_D": 4.47, "highest_filled_level_eV": -7.56, "orbital_gap_eV": 5.38, "zero_point_energy_kJ_per_mol": 302.4, "entropy_at_298_K_J_per_mol_K": 487, "strongest_harmonic_infrared_bands_[cm⁻¹,km/mol]": [[264, 39], [286, 55], [385, 31], [839, 101], [904, 22]], "atoms_Å": "Zr 0.000 0.000 0.000; C 0.114 -2.472 0.194; C 1.307 -1.978 0.776; C 2.693 -2.192 0.273; C 0.932 -1.250 1.931; C -0.472 -1.292 2.056; C -0.980 -2.050 0.978; H 0.057 -3.051 -0.714; H 3.115 -3.102 0.707; H 2.709 -2.301 -0.811; H 3.344 -1.360 0.543; H 1.611 -0.728 2.586; H -1.060 -0.802 2.817; H -2.022 -2.238 0.773; Br 0.280 -0.430 -2.458; Br -2.212 1.147 0.269; Br 1.754 1.704 0.572"}}, {"species": "Zr(MeCp)Br2", "name": "dibromo(methylcyclopentadienyl)zirconium", "formula": "C6H7Br2Zr", "spin": "doublet", "⟨S²⟩_in_ωB97M-V": 0.752, "starts_relaxed": {"by the learned potential": 24, "by DFT, until clearly higher": 1}, "in_PBE0-D3(BJ)": {"bonds_to_the_centre": [{"ligand": "MeCp", "count": 1, "binds": "by 5 of its 5 possible donor atoms", "distances_Å": {"Zr–C": [2.427, 2.436, 2.446, 2.486, 2.512]}, "sum_of_those_bonds'_orders": 1.42, "ligand's_intrinsic_charge_e": -0.22}, {"ligand": "Br", "count": 2, "distances_Å": {"Zr–Br": 2.517}, "bond_order": 0.97, "relaxed_force_constant_N_per_m": 174, "ligand's_intrinsic_charge_e": -0.38}], "angles_degrees": {"Br–Zr–Br": [119], "Br–Zr–MeCp": [117, 123]}, "centre's_charge_e": {"intrinsic": 0.99, "Bader": 1.78}, "centre's_intrinsic_spin_population": 1.0, "dipole_moment_D": 3.81, "highest_filled_level_eV": -5.36, "orbital_gap_eV": 3.16, "zero_point_energy_kJ_per_mol": 298.1, "entropy_at_298_K_J_per_mol_K": 459, "strongest_harmonic_infrared_bands_[cm⁻¹,km/mol]": [[282, 42], [387, 20], [812, 68], [1052, 21], [3052, 17]], "atoms_Å": "Zr 0.000 0.000 0.000; C 0.517 -2.063 -1.287; C 1.405 -2.074 -0.194; C 1.465 -3.095 0.890; C 2.238 -0.933 -0.319; C 1.884 -0.251 -1.509; C 0.799 -0.939 -2.101; H -0.275 -2.779 -1.453; H 1.827 -2.664 1.823; H 0.484 -3.533 1.076; H 2.148 -3.901 0.609; H 3.033 -0.661 0.359; H 2.333 0.661 -1.874; H 0.299 -0.676 -3.020; Br 0.135 2.514 -0.014; Br -1.808 -1.139 1.340"}}, {"species": "Br", "name": "bromine atom", "formula": "Br", "smiles": "[Br]", "spin": "doublet", "⟨S²⟩_in_ωB97M-V": 0.752}], "run_times": ["search over shapes, conformers and spins, with the learned potential OrbMol-v2, 2 runs (16 to 17 atoms): 76 to 83 s each on 4 vCPUs (AMD EPYC).", "PBE0-D3(BJ) relaxations and vibrations, in the DFT code, 2 runs (16 to 17 atoms): 1,577 to 1,988 s each on 8 vCPUs (AMD EPYC).", "single points in four functionals, with PBE0's charges and bond orders, in the DFT code, 2 runs (16 to 17 atoms): 251 to 541 s each on 8 vCPUs (AMD EPYC).", "PBE0-D3(BJ) relaxations and vibrations, in the DFT code (1 atoms): 7 s on 4 vCPUs (Intel Xeon).", "single points in four functionals, with PBE0's charges and bond orders, in the DFT code (1 atoms): 12 s on 4 vCPUs (Intel Xeon).", "PBE0 single points without and with spin–orbit coupling, in the DFT code, 2 runs (16 to 17 atoms): 54 to 185 s each on 8 vCPUs (AMD EPYC).", "CCSD(T) in a triple-zeta basis, and MP2 in a quadruple-zeta one, in the DFT code, 2 runs (16 to 17 atoms): 35 to 100 s each on one H200.", "PBE0 single points without and with spin–orbit coupling, in the DFT code (2 atoms): 3 s on 4 vCPUs (AMD EPYC).", "CCSD(T) in a triple-zeta basis, and MP2 in a quadruple-zeta one, in the DFT code (1 atoms): 4 s on 4 vCPUs (AMD EPYC).", "PBE0-D3(BJ) single points of the two unrelaxed fragments, in the DFT code (16 atoms): 39 s on 8 vCPUs (AMD EPYC)."]}